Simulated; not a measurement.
{"formula": "CaMg2As2", "space_group": "P-3m1", "property": "electric field gradients and quadrupole couplings", "method": {"name": "r²SCAN", "program": "dft", "known_error": "In our tests on 74 crystals, 83 quadrupole couplings of various elements lay typically 10% from the measured ones, and within 25% four times in five, though small ones can be far off."}, "notes": ["The gradients are for atoms at rest. Vzz is the tensor's principal value of largest size. A coupling is the size of eQVzz/h, for the isotope's tabulated quadrupole moment Q (Stone, IAEA, INDC(NDS)-0833, 2021).", "The remaining notes are on the crystal's structure and ground state.", "The gap in r²SCAN is typically 20 to 30% too narrow, by our tests."], "structure": {"cell": {"a": 4.347, "c": 7.116}, "sites": [["Ca", "1a", 0, 0, 0], ["Mg", "2d", "1/3", "2/3", 0.3662], ["As", "2d", "1/3", "2/3", 0.7493]], "relaxed_in": "r²SCAN", "starting_structure": "a measured one from the Crystallography Open Database"}, "values": {"sites": {"Ca": {"Vzz_1e21_V_per_m2": -0.1, "asymmetry": 0.0, "isotope": "43Ca", "quadrupole_coupling_size_MHz": 0.098, "highest_NQR_line_MHz": 0.021}, "Mg": {"Vzz_1e21_V_per_m2": 0.26, "asymmetry": 0.0, "isotope": "25Mg", "quadrupole_coupling_size_MHz": 1.26, "highest_NQR_line_MHz": 0.378}, "As": {"Vzz_1e21_V_per_m2": 0.97, "asymmetry": 0.0, "Vzz_axis": "along c (towards a neighbouring Mg)", "isotope": "75As", "quadrupole_coupling_size_MHz": 7.33, "highest_NQR_line_MHz": 3.67}}}, "ground_state": {"method": "r²SCAN", "program": "dft", "energy_above_hull_meV_per_atom": 0, "magnetic_order": "none"}, "notes_on_the_results": {"notes": ["By Löwdin's projections, As's p orbital along the axis of Vzz holds 1.60 electrons, and the two across it 1.61 each on average. These counts move charge from anions to cations, so they compare only between sites with like neighbours, and to about 0.03 electron. So small an imbalance says little about the gradient."]}, "run_times": {"this_property": ["r²SCAN single point with electric field gradients (5 atoms, 450 k-points): 8 s on 4 vCPUs (AMD EPYC).", "r²SCAN single point (5 atoms, 450 k-points): 7 s on 4 vCPUs (Intel Xeon).", "Together these used 60 vCPU-seconds."]}}